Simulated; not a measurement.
{"formula": "CaSiN2", "space_group": "Pbca", "property": "large polarons", "method": {"name": "r²SCAN, by Fröhlich's model and Feynman's solution of it, from the band masses, the Born charges and the vibrations at Γ", "program": "dft", "known_error": "In our tests on six simple semiconductors and halides, the electrons' coupling lay within 20% of the value that follows from measurements in five (listed by Devreese, arXiv:cond-mat/0004497) and was half of it in CuCl (whose measured phonon we took from memory), and holes, edges of d or f bands and compounds of Pb, Bi or Po weren't tested."}, "notes": ["Masses are in electron masses, at the polar phonons' energy from each band edge, and α is the Fröhlich coupling. The model leaves out short-range forces, which can trap a carrier whatever its α.", "Here k is in the reciprocal vectors of the cell that is given.", "The remaining notes are on the crystal's structure and ground state.", "A real form can lie above another if it is made at high pressure or temperature. DFT can also misrank two forms, as r²SCAN puts rutile above anatase, and hcp Co above bcc.", "The gap in r²SCAN is typically 20 to 30% too narrow, by our tests."], "structure": {"cell": {"a": 5.121, "b": 10.196, "c": 14.788}, "sites": [["Ca", "8c", 0.1521, 0.2257, 0.1875], ["Ca", "8c", 0.241, 0.509, 0.5651], ["Si", "8c", 0.1837, 0.23, 0.4373], ["Si", "8c", 0.2272, 0.5163, 0.812], ["N", "8c", 0.0949, 0.5232, 0.2156], ["N", "8c", 0.1486, 0.7231, 0.0354], ["N", "8c", 0.1953, 0.5732, 0.4091], ["N", "8c", 0.2234, 0.1799, 0.8382]], "relaxed_in": "r²SCAN", "starting_structure": "a measured one from the Crystallography Open Database"}, "values": {"electron_frohlich_coupling": 3.84, "electron_polaron_binding_meV": 269, "electron_polaron_mass_m_e": null, "hole_frohlich_coupling": 3.97, "hole_polaron_binding_meV": 279, "hole_polaron_mass_m_e": null, "mean_longitudinal_polar_phonon_meV": 67}, "ground_state": {"method": "r²SCAN", "program": "dft", "energy_above_hull_meV_per_atom": 14, "magnetic_order": "none"}, "notes_on_the_results": {"notes": ["ε∞ is 4.62 and ε₀ is 14.8, and 1/ε∞ − 1/ε₀, as a mean over directions, is 0.148. The longitudinal polar modes that screen most lie between 29 and 127 meV. One mean stands for them only roughly.", "Electrons, at a point near k = (0, 0.17, 0): the conductivity mass is 2.2, and α uses ⟨√m⟩² = 2.9. Summed over the polar modes, α is 3.84, and with a mean phonon of 66 meV the length √(ħ/2mω) is 4.5 Å. The polaron is bound by 269 meV, and its mass is 6.7. With the band's anisotropy, the coupling adds to the polaron's mass, to first order, as α = 4.72 would in a round band. By direction and band, the masses run from about 1.1 to 19 or more, so one mass stands for them only roughly. So heavy a carrier, with so short a length, may really be a small polaron, which this model doesn't describe. The band is no ellipsoid, and by a rough estimate its warping could change the polaron's mass by over a fifth. So the polaron's mass counts as no value.", "Holes, at Γ: the conductivity mass is 3.0, and α uses ⟨√m⟩² = 3.1. Summed over the polar modes, α is 3.97, and with a mean phonon of 66 meV the length √(ħ/2mω) is 4.3 Å. The polaron is bound by 279 meV, and its mass is 10. With the band's anisotropy, the coupling adds to the polaron's mass, to first order, as α = 5.02 would in a round band. By direction and band, the masses run from about 1.3 to 18 or more, so one mass stands for them only roughly. So heavy a carrier, with so short a length, may really be a small polaron, which this model doesn't describe. Many carriers would lie further from the edge than the band was followed, so the conductivity mass and the polaron's mass are rough. The band is no ellipsoid, and by a rough estimate its warping could change the polaron's mass by over a fifth. So the polaron's mass counts as no value.", "Each band within 0.12 eV of an edge is calculated out to 0.4 Å⁻¹ from it, and interpolated smoothly between the calculated directions. The conductivity mass is from the carriers' mean squared speed in those bands, by Boltzmann's weights. Their kT is set to two fifths of the phonons' energy, so that a parabolic band's current would be carried at that energy.", "For the coupling and the range of masses, a band is taken as a parabola in each direction, which understates α and the polaron's mass where it flattens further out. Where it doesn't reach the phonons' energy, the parabola is fitted where it comes nearest to that, and is rough. In the coupling, a split-off band counts by its Boltzmann factor at 300 K, or is left out if it's over 0.04 eV away and flat in some direction. A polaron's mass is the conductivity mass times the factor that Feynman's whole solution gives for the ellipsoid that best fits its band.", "The remaining notes are on the crystal's structure and ground state.", "The crystal lies 14 meV per atom above another structure of this formula, one from our own calculations in space group P2_12_12_1."]}, "run_times": {"this_property": ["r²SCAN DFPT Γ-point phonons, permittivity and Born charges with their ground state (64 atoms, 16 k-points, further k-points of its own for the field's response): 5.7 min on 16 vCPUs (AMD EPYC).", "r²SCAN single point with band energies, 3 runs (64 atoms, 16 k-points): from 21 s (bands at 1 k-point) to 88 s (bands at 56 k-points) on 16 vCPUs, summing to 2.8 min.", "r²SCAN single point with band energies (64 atoms, 16 k-points, bands at 169 k-points): 21 min on 16 vCPUs (Intel Xeon).", "Together these used 7.8 vCPU-hours."]}}